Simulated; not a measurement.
{"formula": "Y3MgIn4Te8", "space_group": "R-3m", "property": "orbital make-up of the electronic states", "method": {"name": "r²SCAN+rVV10, with Löwdin's projections of the states", "program": "our DFT code", "known_error": "In our tests on 61 crystals, our DFT code and VASP agreed within 0.05 eV on a centre and 1 point on a share nine times in ten, but another choice of orbitals often changes a share by 10 to 60% of itself, and typically moves a centre by 0.1 eV, or by 0.3 for an early metal's d and 0.7 for a metal's p."}, "notes": ["Our DFT code projects the states on free atoms' orbitals, made orthogonal by Löwdin's method, and our own script averages over energy, so counts and shares are approximate.", "A shell's centre is the mean energy of the middle 80% of its filled states, over all its element's atoms, and its marks are the means around their 10% and 90% points. Its count includes its share of the bonds, so a formally empty shell has one too.", "Energies are from the Fermi level, and states are counted down to −17 eV. A shell may have gaps between its marks, so its centre is a mean and needn't be a level. Weight in a distant band can pull a mark far out, and the centre too.", "Densities of states are of both spins, and are converged to about 5%, except beside narrow peaks and in dips. Those at the Fermi level are averaged over about 0.1 eV, so beside a steep edge they take in its tail.", "The rest of the states lies in shells that aren't named, such as most elements' outer s, or in no orbital, as between the atoms. Most metals' empty p shells aren't projected on, so their neighbours' counts and shares take in part of that weight.", "The d shell of Y is wide enough to take in part of the neighbours' states, so its weight in the filled states and at the Fermi level can be too high.", "These states are calculated without spin–orbit coupling, which would split In 5p and Te 5p."], "values": {"filled_shells": {"Y 4d": {"electrons_per_atom": 1.9, "centre_eV": null, "lower_mark_eV": null, "upper_mark_eV": -0.6}, "In 5s": {"electrons_per_atom": 1.8, "centre_eV": -3.44, "lower_mark_eV": -5.9, "upper_mark_eV": -0.4}, "In 5p": {"electrons_per_atom": 1.2, "centre_eV": null, "lower_mark_eV": null, "upper_mark_eV": -1.8}, "Te 5s": {"electrons_per_atom": 1.7, "centre_eV": -11.01, "lower_mark_eV": -11.5, "upper_mark_eV": -9.4}, "Te 5p": {"electrons_per_atom": 4.6, "centre_eV": -2.54, "lower_mark_eV": -4.6, "upper_mark_eV": -1.1}}, "states_at_the_fermi_level_per_eV_per_atom": 0.21, "mean_states_per_eV_per_atom_in_ranges_from_the_fermi_level": {"−1.5 to 0 eV": 0.46, "−0.3 to 0 eV": 0.35, "0 to 0.3 eV": 0.12, "0 to 1.5 eV": 0.093}, "shares_at_the_fermi_level_percent": {"Te 5p": 42, "In 5s": 34, "Y 4d": 16, "Te 5s": 2, "In 5p": 2, "the rest": 3}, "states_at_the_fermi_level_per_eV_per_atom_of_its_element": {"Y 4d": 0.18, "In 5s": 0.29, "In 5p": 0.017, "Te 5s": 0.009, "Te 5p": 0.18}}, "structure": {"cell": {"a": 8.713, "c": 23.254}, "sites": [["Y", "9d", 0.5, 0, 0.5], ["Mg", "3b", 0, 0, 0.5], ["In", "3a", 0, 0, 0], ["In", "9e", 0.5, 0, 0], ["Te", "6c", 0, 0, 0.2433], ["Te", "18h", 0.1642, 0.8358, 0.5746]], "relaxed_in": "r²SCAN+rVV10", "starting_structure": "a calculated one from the Alexandria database"}, "ground_state": {"method": "r²SCAN+rVV10", "program": "our DFT code", "energy_above_hull_meV_per_atom": 53, "magnetic_order": "none"}, "notes_on_the_results": {"notes": ["Part of Y 4d lies far down, among the s bands, which pull its lower mark down to −9.3 eV, and can pull its centre too, which comes out at −2.92 eV, so neither is given as a value.", "Part of In 5p lies far down, among the s bands, which pull its lower mark down to −11.1 eV, and can pull its centre too, which comes out at −4.58 eV, so neither is given as a value.", "Within 1.5 eV of the Fermi level the density of states, per eV and atom and averaged over about 0.1 eV, is highest (0.73) at −1.45 eV. Within 1.5 eV of the Fermi level it is lowest (0.014) at +1.05 eV."]}, "run_times": {"this_property": ["Our DFT code, r²SCAN+rVV10 single point with density of states (16 atoms, 5×5×5 k-mesh, 9×9×9 k-mesh for the density of states): 57 s on 16 vCPUs (Intel Xeon)."]}}